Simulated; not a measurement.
{"formula": "C26H6F10N2", "space_group": "P-1", "property": "spin–orbit splittings at the band edges", "method": {"name": "r²SCAN with spin–orbit coupling", "program": "dft", "known_error": "In our tests on 11 semiconductors with no atom heavier than tellurium, r²SCAN's split-off energies were typically 5% under the measured ones (in Carrier and Wei, arXiv:cond-mat/0403409), while its gaps are usually too narrow, and its spin splittings have had only one test against measurement (Sakano et al., arXiv:1205.3005)."}, "notes": ["The bands, and so the gap, were made self-consistent with spin–orbit coupling, with no atom moved.", "The crystal has an inversion, which with time reversal keeps every level twofold, so no band's spins are split.", "Coordinates of k are in the reciprocal axes of the conventional cell.", "The remaining notes are on the crystal's structure and ground state.", "In a crystal of molecules, the gap in r²SCAN+rVV10 was typically 35 to 45% narrower than by G₀W₀ in our tests."], "values": {"r²SCAN_gap_without_the_coupling_eV": 2.79, "r²SCAN_gap_with_the_coupling_eV": 2.79, "valence_top_at": "near k = (0, 0.08, 0.17)", "conduction_bottom_at": "near k = (0.48, 0.1, 0.17)", "valence_spin_splitting_meV": 0, "valence_spin_splitting_coefficient_α_eV_Å": 0, "conduction_spin_splitting_meV": 0, "conduction_spin_splitting_coefficient_α_eV_Å": 0}, "structure": {"cell": {"a": 5.788, "b": 7.797, "c": 11.009, "alpha": 87.58, "beta": 84.27, "gamma": 91.5}, "sites": [["C", "2i", 0.0018, 0.4201, 0.3413], ["C", "2i", 0.0206, 0.7786, 0.0756], ["C", "2i", 0.0288, 0.2603, 0.0426], ["C", "2i", 0.0701, 0.4468, 0.457], ["C", "2i", 0.0799, 0.2904, 0.1437], ["C", "2i", 0.0907, 0.0886, 0.732], ["C", "2i", 0.11, 0.8547, 0.3138], ["C", "2i", 0.1324, 0.1255, 0.8495], ["C", "2i", 0.1418, 0.3222, 0.2617], ["C", "2i", 0.2227, 0.7242, 0.1242], ["C", "2i", 0.2663, 0.7604, 0.2418], ["C", "2i", 0.3452, 0.256, 0.3021], ["C", "2i", 0.3937, 0.287, 0.4203], ["H", "2i", 0.1561, 0.5245, 0.6854], ["H", "2i", 0.4599, 0.1815, 0.2427], ["H", "2i", 0.4525, 0.7649, 0.5448], ["N", "2i", 0.2606, 0.3792, 0.4968], ["F", "2i", 0.1522, 0.8888, 0.4265], ["F", "2i", 0.2403, -0.0019, 0.6631], ["F", "2i", 0.3233, 0.0655, 0.8926], ["F", "2i", 0.3755, 0.6341, 0.0575], ["F", "2i", 0.4544, 0.7022, 0.2882]], "relaxed_in": "r²SCAN+rVV10", "starting_structure": "a measured one from the Crystallography Open Database"}, "ground_state": {"method": "r²SCAN+rVV10", "program": "dft", "energy_above_hull_meV_per_atom": 418, "magnetic_order": "none"}, "notes_on_the_results": {"notes": ["Without the coupling, neither edge is a threefold level that lies clear of the other bands, so no split-off energy is given."]}, "run_times": {"this_property": ["r²SCAN single point, 2 runs (44 atoms): 7 s (20 k-points) and 15 s (84 k-points) on 16 vCPUs (AMD EPYC).", "r²SCAN single point with band energies, 3 runs (44 atoms, 20 k-points): from 12 s (bands at 40 k-points) to 18 s (bands at 82 k-points) on 16 vCPUs (AMD EPYC), summing to 44 s.", "r²SCAN+SOC single point with band energies (44 atoms, 20 k-points, with a search for the band edges over many further k-points): 23 s on 16 vCPUs (AMD EPYC).", "Together these used 24 vCPU-minutes."]}}